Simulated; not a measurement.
{"formula": "C12H8F2OS", "space_group": "P-1", "property": "electric field gradients and quadrupole couplings", "method": {"name": "r²SCAN+rVV10", "program": "dft", "known_error": "In our tests on 74 crystals, 83 quadrupole couplings of various elements lay typically 10% from the measured ones, and within 25% four times in five, though small ones can be far off."}, "notes": ["The gradients are for atoms at rest. Vzz is the tensor's principal value of largest size. A coupling is the size of eQVzz/h, for the isotope's tabulated quadrupole moment Q (Stone, IAEA, INDC(NDS)-0833, 2021). A site's number counts its element's sites in the structure's order.", "Our tests had no ²H. Where water or a CH₃, NH₃ or NH₄ group turns, a measured coupling is an average, and can be far smaller.", "The remaining notes are on the crystal's structure and ground state.", "In a crystal of molecules, the gap in r²SCAN+rVV10 was typically 35 to 45% narrower than by G₀W₀ in our tests."], "values": {"sites": {"C1": {"Vzz_1e21_V_per_m2": 3.01, "asymmetry": 0.14}, "C2": {"Vzz_1e21_V_per_m2": 3.19, "asymmetry": 0.01}, "C3": {"Vzz_1e21_V_per_m2": 2.77, "asymmetry": 0.3}, "C4": {"Vzz_1e21_V_per_m2": 3.0, "asymmetry": 0.21}, "C5": {"Vzz_1e21_V_per_m2": -2.51, "asymmetry": 0.67}, "C6": {"Vzz_1e21_V_per_m2": 2.15, "asymmetry": 0.46}, "C7": {"Vzz_1e21_V_per_m2": 2.13, "asymmetry": 0.46}, "C8": {"Vzz_1e21_V_per_m2": -2.49, "asymmetry": 0.7}, "C9": {"Vzz_1e21_V_per_m2": 2.9, "asymmetry": 0.19}, "C10": {"Vzz_1e21_V_per_m2": 2.7, "asymmetry": 0.28}, "C11": {"Vzz_1e21_V_per_m2": 3.27, "asymmetry": 0.05}, "C12": {"Vzz_1e21_V_per_m2": 3.08, "asymmetry": 0.15}, "H1": {"Vzz_1e21_V_per_m2": 2.89, "asymmetry": 0.06, "isotope": "2H", "quadrupole_coupling_size_MHz": 0.2, "highest_NQR_line_MHz": 0.153}, "H2": {"Vzz_1e21_V_per_m2": 2.87, "asymmetry": 0.06, "isotope": "2H", "quadrupole_coupling_size_MHz": 0.199, "highest_NQR_line_MHz": 0.152}, "H3": {"Vzz_1e21_V_per_m2": 2.81, "asymmetry": 0.06, "isotope": "2H", "quadrupole_coupling_size_MHz": 0.194, "highest_NQR_line_MHz": 0.149}, "H4": {"Vzz_1e21_V_per_m2": 2.83, "asymmetry": 0.08, "isotope": "2H", "quadrupole_coupling_size_MHz": 0.195, "highest_NQR_line_MHz": 0.15}, "H5": {"Vzz_1e21_V_per_m2": 2.84, "asymmetry": 0.07, "isotope": "2H", "quadrupole_coupling_size_MHz": 0.196, "highest_NQR_line_MHz": 0.151}, "H6": {"Vzz_1e21_V_per_m2": 2.9, "asymmetry": 0.06, "isotope": "2H", "quadrupole_coupling_size_MHz": 0.2, "highest_NQR_line_MHz": 0.153}, "H7": {"Vzz_1e21_V_per_m2": 2.84, "asymmetry": 0.05, "isotope": "2H", "quadrupole_coupling_size_MHz": 0.196, "highest_NQR_line_MHz": 0.15}, "H8": {"Vzz_1e21_V_per_m2": 2.87, "asymmetry": 0.06, "isotope": "2H", "quadrupole_coupling_size_MHz": 0.198, "highest_NQR_line_MHz": 0.152}, "O": {"Vzz_1e21_V_per_m2": 15.1, "asymmetry": 0.67, "Vzz_axis": "towards a neighbouring S", "isotope": "17O", "quadrupole_coupling_size_MHz": 9.36, "highest_NQR_line_MHz": 2.62}, "S": {"Vzz_1e21_V_per_m2": 16.8, "asymmetry": 0.12, "isotope": "33S", "quadrupole_coupling_size_MHz": 28.2, "highest_NQR_line_MHz": 14.2}, "F1": {"Vzz_1e21_V_per_m2": 21.0, "asymmetry": 0.05}, "F2": {"Vzz_1e21_V_per_m2": 21.2, "asymmetry": 0.04}}}, "structure": {"cell": {"a": 6.769, "b": 8.596, "c": 8.732, "alpha": 110.18, "beta": 95.48, "gamma": 88.51}, "sites": [["C", "2i", 0.1501, 0.2114, 0.1247], ["C", "2i", 0.1689, 0.1983, 0.2798], ["C", "2i", 0.1733, 0.364, 0.1053], ["C", "2i", 0.2119, 0.3361, 0.4199], ["C", "2i", 0.2136, 0.4979, 0.2463], ["C", "2i", 0.235, 0.4902, 0.4046], ["C", "2i", 0.2762, 0.6503, 0.5358], ["C", "2i", 0.2808, 0.7855, 0.4814], ["C", "2i", 0.3079, 0.6823, 0.7037], ["C", "2i", 0.3105, 0.9473, 0.5828], ["C", "2i", 0.3418, 0.8445, 0.8093], ["C", "2i", 0.3424, 0.9758, 0.7504], ["H", "2i", 0.1144, 0.1031, 0.0172], ["H", "2i", 0.1467, 0.0783, 0.2905], ["H", "2i", 0.1584, 0.3755, -0.015], ["H", "2i", 0.2246, 0.3248, 0.5402], ["H", "2i", 0.3062, 0.5816, 0.7517], ["H", "2i", 0.3105, 0.0488, 0.5362], ["H", "2i", 0.3656, 0.8683, 0.9398], ["H", "2i", 0.3687, 0.1016, 0.8334], ["O", "2i", 0.2346, 0.7868, 0.1436], ["S", "2i", 0.2422, 0.7074, 0.2648], ["F", "2i", -0.0107, 0.7308, 0.2851], ["F", "2i", 0.4953, 0.6742, 0.2615]], "relaxed_in": "r²SCAN+rVV10", "starting_structure": "a measured one from the Crystallography Open Database"}, "ground_state": {"method": "r²SCAN+rVV10", "program": "dft", "energy_above_hull_meV_per_atom": 290, "magnetic_order": "none"}, "notes_on_the_results": {"notes": ["By Löwdin's projections, O's p orbital along the axis of Vzz holds 1.39 electrons, and the two across it 1.75 each on average. These counts move charge from anions to cations, so they compare only between sites with like neighbours, and to about 0.03 electron. In our tests such counts followed large changes of a gradient, but not always those of about 10%."]}, "run_times": {"this_property": ["r²SCAN+rVV10 single point with electric field gradients (48 atoms, 96 k-points): 23 s on 16 vCPUs (AMD EPYC).", "r²SCAN+rVV10 single point (48 atoms, 96 k-points): 27 s on 16 vCPUs (AMD EPYC).", "Together these used 13 vCPU-minutes."]}}